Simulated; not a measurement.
{"formula": "HfO2", "space_group": "P4_2/nmc", "property": "core-level binding energy in X-ray photoemission", "of": {"line": "Hf 4f7/2"}, "method": {"name": "HSE06 without the valence electrons' spin–orbit coupling, with a core electron taken out of one atom in a supercell of 48 atoms, and the valence electrons relaxed (ΔSCF)", "program": "dft", "known_error": "In our tests without moments, this calculation in HSE06 put 15 measured lines of elements past Ti too low by 0.4 to 2.8 eV, so only differences between one element's crystals should be set against measurements."}, "notes": ["The hole leaves the supercell charged. The DFT code adds 0.54 eV for its periodic images, with the electrons' permittivity of 4.4 to 4.9 that it gives in r²SCAN.", "Counted from the valence band's top, an energy tells as much of that top as of the atom's charge, and a spectrum that is counted from the Fermi level would lie higher.", "The energies are the calculation's own, with no measured line to set their scale. In the supercell, the DFT code's search for a lower state of the electrons was off. Satellites, vibrations and surfaces are left out.", "The remaining notes are on the crystal's structure and ground state.", "The gap in r²SCAN is typically 20 to 30% too narrow, by our tests."], "values": {"binding_energy_from_the_valence_band_top_eV": 13.54, "counted_from": "the valence band's top"}, "structure": {"origin_choice": 2, "cell": {"a": 3.577, "c": 5.203}, "sites": [["Hf", "2a", 0.75, 0.25, 0.75], ["O", "4d", 0.25, 0.25, 0.0539]], "relaxed_in": "r²SCAN", "starting_structure": "a calculated one from the Materials Project"}, "ground_state": {"method": "r²SCAN", "program": "dft", "energy_above_hull_meV_per_atom": 48, "magnetic_order": "none"}, "notes_on_the_results": {"notes": ["The same calculation in plain r²SCAN gives 14.79 eV. Part of that difference is the core's own, and alike in all of the element's crystals.", "The remaining notes are on the crystal's structure and ground state.", "The crystal lies 48 meV per atom above another structure of this formula, a measured one (COD 1528988) in space group P2_1/c."]}, "run_times": {"this_property": ["HSE06 single point (6 atoms, 64 k-points): 7 s on 16 vCPUs (AMD EPYC).", "r²SCAN DFPT permittivity and Born charges with their ground state (6 atoms, 150 k-points, further k-points of its own for the field's response): 22 s on 4 vCPUs (Intel Xeon).", "pydefect, image-charge correction: 2 s on 4 vCPUs (Intel Xeon).", "HSE06 ΔSCF core-level binding energy from a ground state and a spin-polarised core-hole run (48 atoms, 2×2×2 k-mesh): 7.4 min on 16 vCPUs (AMD EPYC).", "r²SCAN single point (6 atoms, 64 k-points): 4 s on 4 vCPUs (AMD EPYC).", "r²SCAN ΔSCF core-level binding energy from a ground state and a spin-polarised core-hole run (48 atoms, 2×2×2 k-mesh): 33 s on 16 vCPUs (AMD EPYC).", "Together these used 2.2 vCPU-hours."]}}